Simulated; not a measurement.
{"step": "SiHF2* → SiHF* + F*", "face": "IrSi(011)", "about": "Part of a network of reactions for the thermal atomic layer deposition of IrSi on itself. The slab was cut from the crystal at rev-vdW-DF2's lattice (a = 5.556, b = 3.295, c = 6.265 Å), and is 7.4 Å thick, with its lowest 50% of atoms held and Si outermost. In rev-vdW-DF2 it had the lowest surface energy, by only 1 to 3%, of 38 endings of 9 low-index faces that aren't polar, each in its smallest cell, at chemical potentials midway between those of the film's equilibria with its two neighbouring solids. In rev-vdW-DF2's tests of this slab with Cl, CO and an adatom, a finer k-mesh than the energies' moved an energy of adsorption by up to 0.03 eV (1.6%), and more held layers by 0.07 eV (4.1%), where the percentages are of those energies' mean size.", "method": "Plane-wave PAW DFT in our DFT code. rev-vdW-DF2 made the structures and vibrations, from starts that learned potentials proposed, and r²SCAN+rVV10, optB88-vdW and RPBE are single points on those structures. optB88-vdW is close kin to rev-vdW-DF2, so their agreement shows little, and RPBE has no dispersion, so it binds large fragments too weakly. A star marks what is adsorbed. Each fragment is alone in its cell on a clean face, where a film that grows is crowded and rough. Energies are electronic, with no zero-point energy unless they say so. The slab is Ir48Si48, with its lowest 48 atoms held, in a cell of 1.57 nm² by 22.5 Å, with a dipole correction. Its k-mesh is 2×2 shifted for structures and 2×2 shifted for energies, which are extrapolated from a Gaussian smearing of 0.2 eV. Each energy had a search for lower electronic states. rev-vdW-DF2's also tested for a magnet, and the other methods have spin only where it found one. Wavenumbers are with the slab held still, so by the reduced mass the stretch of a bond to one of its atoms is too low, by up to about half where that atom is much the lighter. Reactants and products are each at their lowest found, and apart, from runs that aren't among those timed here. Atoms count as bonded within 1.22 times the sum of their covalent radii plus 0.1 Å, and hollows of different stacking aren't told apart.", "search": "The learned potential PET-MAD began 18 scans and 40 guesses with the bonds half made, and refined the lowest, which it also tried at 24 other places. Another learned potential climbed from 32 copies of the lowest tops. A second search began from a low pose of SiHF2* that DFT had relaxed, and DFT also tried pulling that apart. DFT tried 3 of the lowest paths, and a lower one may exist. Moves between sites and conformers are taken to be faster than the step. One calculator jumped between all these structures, which is the likely cause of any warning on its trajectory's energy.", "known_errors": ["Against 15 barriers of small molecules on Ru, Rh, Ir and NiAl, derived from measurements (three are those of functionals that match molecular beams, one of them RPBE), the mean absolute error was 0.41 eV (46% of the mean size) in rev-vdW-DF2, 0.50 (55%) in r²SCAN+rVV10, 0.35 (39%) in optB88-vdW and 0.16 (18%) in RPBE. On average rev-vdW-DF2 put the 7 from the gas 0.56 eV (77%) too low, the 5 splittings on the surface 0.29 eV (31%) too low and the 3 recombinations 0.28 eV (22%) too high. In rev-vdW-DF2, 29 differences between them of over 0.2 eV (0.87 on average) were 58% off, and 86% had the right sign. So rev-vdW-DF2 missed our pass mark (0.2 eV and 25%, with differences under 50% off and 85% right in sign). RPBE met it. Trends between faces are barely tested. No measured case had a halogen, a precursor or a large ligand, or was on Mo or a silicide.", "A random 162 steps were searched again on PET-MAD alone, about three times as hard and from another seed. In rev-vdW-DF2 its top was over 0.1 eV lower (about 14% of a typical barrier) in 24, and that much higher in 11. Only 10 of the lower ones were converged saddles that lead to the products, and those were at most 0.5 eV lower.", "As a test of the program alone, VASP made r²SCAN+rVV10 single points on the same structures for 1099 steps of smaller fragments without spin. Its barriers differed from our DFT code's by a mean 0.004 eV (0.6% of their mean size), and by at most 0.03."], "outcome": "The top is a saddle that was converged on DFT's forces, with a negative curvature along its mode. DFT relaxations from its two sides gave the structures before and after it. Those could stop at 0.05 eV/Å, so either may be a shelf and no true minimum.", "top_above_the_reactants_eV": {"rev-vdW-DF2": 0.34, "r²SCAN+rVV10": 0.39, "optB88-vdW": 0.31, "RPBE": 0.42, "range": "0.11 eV, 30% of their mean size (0.08 eV without RPBE)"}, "reaction_energy_eV": {"rev-vdW-DF2": -0.24, "r²SCAN+rVV10": -0.27, "optB88-vdW": -0.26, "RPBE": -0.24, "range": "0.03 eV, 12% of their mean size (0.03 eV without RPBE)", "signs": "agree"}, "rates": {"about": "By transition-state theory, at kT/h over the highest in free energy of the top and the two sides, with no tunnelling, diffusion or count of equivalent paths. Where two fragments meet, a constant is per site, and is to be multiplied by both coverages. The adsorbate's atoms vibrate harmonically on a rigid slab, with imaginary modes and those under 50 cm⁻¹ raised to that, which understates the entropy of what is loosely bound.", "°C": [200, 300, 400], "forward": {"rev-vdW-DF2_zero_point_change_to_the_top_eV": 0.01, "rev-vdW-DF2_prefactor_over_the_top_at_300_°C_per_s": "3.1e+12", "log10_rate_constant_per_s": {"rev-vdW-DF2": [8.8, 9.5, 9.9], "r²SCAN+rVV10": [8.2, 9.0, 9.5], "optB88-vdW": [9.1, 9.7, 10.2], "RPBE": [7.9, 8.7, 9.3], "range": [1.2, 1.0, 0.9], "range_without_RPBE": [0.9, 0.7, 0.7]}}, "backward": {"rev-vdW-DF2_zero_point_change_to_the_top_eV": -0.01, "rev-vdW-DF2_prefactor_over_the_top_at_300_°C_per_s": "2.5e+12", "log10_rate_constant_per_s": {"rev-vdW-DF2": [6.3, 7.4, 8.1], "r²SCAN+rVV10": [5.4, 6.7, 7.5], "optB88-vdW": [6.4, 7.5, 8.2], "RPBE": [5.4, 6.6, 7.5], "range": [1.0, 0.9, 0.7], "range_without_RPBE": [1.0, 0.8, 0.7]}}}, "in_rev-vdW-DF2": {"apart": {"SiHF2*": "Si to 2 Ir; H to 1 Ir", "F*": "F to 1 Si", "SiHF*": "Si to 2 Ir"}, "along_the_path": {"before": {"eV_against_the_top_on_the_structures_mesh": -0.01, "parting_F1–Si2_Å": 1.79, "bonded": "F to 1 Si; Si to 1 Ir and 1 Si"}, "top": {"eV_against_the_top_on_the_structures_mesh": 0.0, "parting_F1–Si2_Å": 1.91, "bonded": "F to 1 Si; Si to 2 Ir and 1 Si"}, "after": {"eV_against_the_top_on_the_structures_mesh": -0.58, "parting_F1–Si2_Å": 3.2, "bonded": "F to 1 Si; Si to 2 Ir"}}, "at_the_top": {"bonds_to_the_slab_Å": {"F1–Si(s)": [1.84], "Si2–Ir(s)": [2.3, 2.75], "Si2–Si(s)": [2.8]}, "own_bonds_Å": {"F1–Si2": 1.91, "Si2–H3": 1.49, "Si2–F4": 1.61}, "bader_charge_e": 0.08, "bader_charges_e": {"F1": -0.89, "Si2": 2.43, "H3": -0.61, "F4": -0.85}, "work_function_eV": {"clean": 4.95, "with_it": 5.04}, "d_band_centre_of_the_bonded_atoms_when_clean_eV": -2.11, "largest_move_of_a_slab_atom_Å": 0.14, "wavenumbers_cm-1": "20 103 112 138 205 254 318 432 727 784 844 2132", "structure_Å": "F1 0.00 0.00 1.82; Si2 1.82 0.39 1.41; H3 2.27 -0.89 2.04; F4 2.14 1.50 2.53; Si(s) -0.61 0.00 0.09; Ir(s) 1.39 1.15 -0.71; Ir(s) 3.43 -0.73 -0.51"}}, "doubts": ["Some of these results are doubtful; see the notes after them."], "notes_on_the_results": {"doubts": ["On a rigid slab the saddle has no imaginary mode, so its lowest one is left out of the rates."]}, "run_times": ["a search for a fragment's poses with the learned potential PET-MAD (100 atoms): 398 s on 16 vCPUs (AMD EPYC).", "a search for a step's saddles with the learned potential PET-MAD, 2 runs (100 atoms): 534 to 861 s each on 16 vCPUs (AMD EPYC, Intel Xeon).", "rev-vdW-DF2 search for a saddle and its ends in our DFT code, with the learned potential PET-MAD choosing the steps, 3 runs (100 atoms): 694 to 7,332 s each on 16 vCPUs (AMD EPYC, Intel Xeon).", "rev-vdW-DF2 relaxation of a slab in our DFT code (96 atoms): 55 s on 16 vCPUs (AMD EPYC).", "rev-vdW-DF2 single point on a slab in our DFT code, with a search for lower electronic states, 3 runs (96 to 100 atoms): 24 to 241 s each on 16 vCPUs (AMD EPYC).", "r²SCAN+rVV10 single point on a slab in our DFT code, with a search for lower electronic states, 2 runs (96 to 100 atoms): 126 to 184 s each on 16 vCPUs (AMD EPYC, Intel Xeon).", "optB88-vdW single point on a slab in our DFT code, with a search for lower electronic states, 2 runs (96 to 100 atoms): 24 to 30 s each on 16 vCPUs (AMD EPYC).", "RPBE single point on a slab in our DFT code, with a search for lower electronic states, 2 runs (96 to 100 atoms): 22 to 32 s each on 16 vCPUs (AMD EPYC, Intel Xeon).", "searches for saddles and their ends with a learned potential, and not DFT (100 atoms): 26 s on one shared H100.", "rev-vdW-DF2 force constants of an adsorbate by finite differences in our DFT code (100 atoms): 327 s on 16 vCPUs (AMD EPYC)."]}